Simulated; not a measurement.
{"property": "XPS core-level shifts at a defect", "host": "α-Al₂O₃", "formula": "Al2O3", "space_group": "R-3c", "defect": "Cl on a site of O next to Ga on a site of Al", "symbol": "Cl_O–Ga_Al(+1)", "charge": 1, "series": ["Core-level shifts of Ga in α-Al₂O₃", "Core-level shifts of Cl in α-Al₂O₃", "Core-level shifts of the host's atoms around a guest on a site of O next to Ga on a site of Al in α-Al₂O₃"], "method": "Every value is calculated by DFT, and not measured, in the plane-wave PAW program VASP 6.6.1. The cell has 190 sites, on a lattice from r²SCAN in our DFT code, with one mean-value k-point, a cutoff of 410 eV, a finer grid for the density than usual and the PAW files Al_GW, Cl_GW, Ga_d_GW and O. The start is the lowest state of this charge in an earlier search of many sites, shapes and spins, in r²SCAN and HSE06. Its relaxation is in the meta-GGA r²SCAN, as a closed shell. That state's bonds, charges and core levels are used to choose at most three atoms, within 5.5 Å of the defect. On that structure, r²SCAN, the screened hybrid HSE06 and the GGA PBEsol give each one's binding energy as the difference of two total energies (ΔSCF), without and with a whole core hole. Its electron leaves the cell, the valence electrons relax, and the atoms and the other core electrons are held. The hole has no spin, and there is no spin–orbit coupling. Such an energy holds a constant of the PAW file, so only its shift is given, from a reference in the same supercell. Our own code aligns each cell with the perfect one by its far atoms' core levels, and takes out the potential of a charged defect's images, as Kumagai and Oba's point charges (Phys. Rev. B 89, 195205) in the crystal's calculated static permittivity. Bader charges are from critic2, with the smooth valence density summed in the whole density's basins, so they can differ from all-electron ones. The warm-ups start from neutral atoms' density, which in a charged cell draws a harmless warning from VASP's mixer (BRMIX).", "definitions": "A positive shift is to a higher binding energy. It's that between two peaks of one sample, with one Fermi level, in the limit of few defects. A defect that moves the Fermi level also moves all the peaks together, which isn't counted. A charged defect's own potential is counted, with no screening by free carriers or by a nearby defect of the other sign. The initial-state part is from the Kohn–Sham core level in the ground state, and the screening part is the rest, which is negative where the electrons screen the hole better than at the reference. The final state is the one that an SCF with a closed shell reached, and there are no satellites, widths or intensities. Few atoms lie beside a dilute defect, so a shift doesn't show that its peak could be seen. A small v is a vacancy.", "lab_check": "This method missed its lab check, whose mark was a mean miss of 25%. On 36 shifts of a host's atom with one or two known bonds changed, r²SCAN's mean miss was 0.63 eV, or 56% of the measured shifts' mean size (59% in HSE06 and 52% in PBEsol). Of the 34 that were measured at 0.3 eV or more, it gave 33 the right sign and 1 almost no shift, but it gave the smaller shift of Si–H in silicon the wrong sign. All are lines of O, C, Si, Ge or As, so no metal's line was checked, and none was measured at a lone defect in a bulk crystal. They are of the same bond at a surface, at an interface or in a film, where its strain, screening and charge differ. Our shift was too large in 13 of the 14 where our defect was charged (mostly O–H), and too small in 15 of the 22 where it was neutral. On 6 shifts between two forms of a guest, mostly in heavily doped or implanted samples, r²SCAN's mean miss was 2.55 eV (89%), with every sign right. Most of that miss is from two shifts in SiO₂ between forms of opposite charge, which it made about 2.5 times too large.", "known_error": "In our tests in r²SCAN, a cell about twice as large moved 35 shifts at 16 charged defects by a mean 0.02 eV (1.5% of their mean size) and at most 0.08, and 12 shifts at 6 neutral ones by a mean 0.04 eV (6%) and at most 0.15, at a deep defect in silicon. A cutoff of 600 eV with harder PAW files for the light elements moved 20 shifts by a mean 0.01 eV (0.7%). Like atoms' core levels in the perfect cells differ by up to 0.04 eV, and mostly by under 0.01, so a shift of under 0.1 eV means little. Searching 61 defects again, with three times the random moves, found a lower state at 7 of their 183 stable charges (4%).", "notes": ["In our tests on a few gas molecules, the frozen core of this PAW file for Al put two Al 2p shifts a mean 0.15 eV (12%) off all-electron ΔSCF's in PySCF."], "lines": [{"line": "Ga 2p", "atom": "Ga1", "which": "the defect's own Ga", "neighbours_in_r²SCAN": "5 O at 1.82 to 2.16 Å and 1 Cl at 2.30 Å", "Bader_charge_in_r²SCAN_e": 1.95, "against": "the line of Ga_Al(0) in the same crystal", "shift_eV": {"r²SCAN": 0.73, "HSE06": 0.74, "PBEsol": 0.7}, "agreement_between_methods": "The three methods agree on the sign. They span 0.04 eV, or 6% of their mean size.", "parts_in_r²SCAN_eV": {"initial_state": 0.86, "screening": -0.13}, "alignment_and_images_included_in_r²SCAN_eV": 0.41, "reference_sites_in_r²SCAN": [{"neighbours": "6 O at 1.90 to 2.05 Å", "Bader_charge_e": 1.98}]}, {"line": "Cl 2p", "atom": "Cl2", "which": "the defect's own Cl", "neighbours_in_r²SCAN": "3 Al at 2.13 to 2.25 Å, 1 Ga at 2.30 Å and 7 O at 2.68 to 2.75 Å", "Bader_charge_in_r²SCAN_e": -0.85, "against": "the line of Cl_O(+1) in the same crystal", "shift_eV": {"r²SCAN": -0.1, "HSE06": -0.09, "PBEsol": -0.11}, "agreement_between_methods": "The three methods don't settle the sign, as at least one is within 0.1 eV of zero. They span 0.02 eV.", "parts_in_r²SCAN_eV": {"initial_state": -0.02, "screening": -0.08}, "alignment_and_images_included_in_r²SCAN_eV": 0.0, "reference_sites_in_r²SCAN": [{"neighbours": "4 Al at 2.13 to 2.26 Å and 8 O at 2.66 to 2.76 Å", "Bader_charge_e": -0.91}]}, {"line": "Al 2p", "atom": "Al10", "which": "the Al whose bonds the defect changes most, or one of several such, which is on or near a site of its own, 2.3 Å from the nearest part of the defect", "neighbours_in_r²SCAN": "5 O at 1.77 to 2.04 Å and 1 Cl at 2.25 Å", "Bader_charge_in_r²SCAN_e": 2.51, "against": "the line of Al in the perfect crystal", "shift_eV": {"r²SCAN": 0.59, "HSE06": 0.6, "PBEsol": 0.56}, "agreement_between_methods": "The three methods agree on the sign. They span 0.04 eV, or 7% of their mean size.", "parts_in_r²SCAN_eV": {"initial_state": 0.67, "screening": -0.08}, "alignment_and_images_included_in_r²SCAN_eV": 0.42, "reference_sites_in_r²SCAN": [{"neighbours": "6 O at 1.86 to 1.97 Å", "Bader_charge_e": 2.52}]}], "structure_in_r²SCAN": {"shape": "One Ga lies on a 6-fold site of Al, with 5 O at 1.82 to 2.16 Å and 1 Cl at 2.30 Å. One Cl lies on a 4-fold site of O, with 3 Al at 2.13 to 2.25 Å, 1 Ga at 2.30 Å and 7 O at 2.68 to 2.75 Å. Those two atoms are 2.30 Å apart.", "largest_force_eV_per_Å": 0.01, "triplet_above_the_closed_shell_at_this_structure_and_k_point_eV": 7.07, "nearest_and_most_shifted_atoms": {"columns": "atom, x, y and z (Å from the defect's middle), Bader charge (e), and initial-state shift (eV; Al 2p, Cl 2p, Ga 2p and O 1s) from its own site in the perfect crystal, or for one of the defect's own atoms from its reference", "rows": ["Ga1 0.447 0.734 -0.767 +1.95 +0.86", "Cl2 -0.447 -0.734 0.768 -0.85 -0.02", "O3 1.342 2.164 -1.454 -1.55 +0.83", "O4 -1.336 0.778 -1.425 -1.56 +0.77", "O5 1.131 -0.908 -1.467 -1.56 +0.76", "O6 1.828 0.702 0.769 -1.60 +0.50", "Al7 -2.331 -0.730 1.762 +2.50 +0.52", "Al8 0.476 -2.367 -0.255 +2.50 +0.54", "O9 -0.383 1.952 0.808 -1.61 +0.41", "Al10 0.379 0.800 2.198 +2.51 +0.67", "O11 -1.372 -1.968 2.961 -1.67 +0.47", "O12 -1.332 0.562 2.959 -1.67 +0.44", "O13 -1.076 -2.138 -1.450 -1.67 +0.50", "O14 1.256 -0.674 2.927 -1.68 +0.47", "Al15 2.773 2.076 -0.074 +2.52 +0.36", "O16 -0.566 -3.508 0.721 -1.68 +0.46", "O17 -3.598 -0.663 2.997 -1.68 +0.61", "O18 1.168 -3.430 -1.489 -1.68 +0.61"]}, "references": {"Cl_O(+1)": "One Cl lies on a 4-fold site of O, with 4 Al at 2.13 to 2.26 Å and 8 O at 2.66 to 2.76 Å.", "Ga_Al(0)": "One Ga lies on a 6-fold site of Al, with 6 O at 1.90 to 2.05 Å."}, "primitive_cell_Å": ["-4.7596 0.0000 0.0000", "2.3798 -4.1219 0.0000", "-2.3798 1.3740 4.3321"], "supercell_matrix": [[-2, -3, -1], [0, 2, -1], [3, 0, -1]], "nearest_image_Å": 12.7}, "run_times": ["r²SCAN relaxation in VASP, with core levels and a triplet's single point, 3 runs (190 atoms): 518 to 993 s each on 16 vCPUs (AMD EPYC, Intel Xeon).", "r²SCAN relaxation of the perfect cell in VASP, with core levels (190 atoms): 185 s on 16 vCPUs (Intel Xeon).", "r²SCAN single point in VASP, and its Bader charges in critic2, 4 runs (190 atoms): 334 to 488 s each on 16 vCPUs (AMD EPYC).", "r²SCAN single points without a core hole and with each, in VASP, from a semilocal warm-up, 5 runs (190 atoms): 357 to 800 s each on 16 vCPUs (AMD EPYC, Intel Xeon).", "HSE06 single point without a core hole, in VASP, from a semilocal warm-up, 4 runs (190 atoms): 898 to 1,284 s each on 16 vCPUs (AMD EPYC).", "HSE06 single point with a core hole, in VASP, from a semilocal warm-up, 7 runs (190 atoms): 928 to 1,639 s each on 16 vCPUs (AMD EPYC, Intel Xeon).", "PBEsol single points without a core hole and with each, in VASP, from a semilocal warm-up, 5 runs (190 atoms): 172 to 430 s each on 16 vCPUs (AMD EPYC, Intel Xeon).", "PBEsol single point without a core hole, in VASP, from a semilocal warm-up (190 atoms): 137 s on 16 vCPUs (AMD EPYC)."]}